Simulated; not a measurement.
{"formula": "SiSe2", "space_group": "P2_1/c", "property": "point defect", "of": {"defect": "Si on Se's site", "site": ["Se", "4e", 0.4929, 0.1918, 0.7288]}, "method": {"name": "r²SCAN+rVV10 supercell at one k-point, searched from several starting structures in PBEsol, corrected for its size, and set against HSE06's band edges", "program": "VASP 6.6.1, with our DFT code for the band edges and the permittivity, and pydefect 0.10.1 for the correction", "known_error": "This sort of defect wasn't checked systematically, but donors' levels deeper than 0.1 eV were 0.4 eV from measured ones on average, and anion vacancies' 0.6 eV; formation energies were 0.5 eV off for Schottky and Frenkel pairs, nearly all in halides, and a like calculation of neutral oxygen vacancies was 0.8 eV off."}, "notes": ["Charges from +2 to −2 were calculated, in a supercell of 72 atoms whose images lie 9.6 Å apart. There, at one mean-value k-point, away from Γ, VASP relaxed 16 defect structures with PBEsol, and then, with r²SCAN+rVV10, the best at each charge that the defect held. A relaxation stops, often at its first step in the second functional, once it is predicted to gain under 4 meV more in the first or 8 meV in the second, and that gain is counted. One that runs out of steps may have up to 50 meV left. The size correction (after Kumagai and Oba) uses a static permittivity of 5.0 to 7.2 by axis. Of three sites it is on the one that is lowest at a charge of −2, by 0.18 and 0.83 eV in PBEsol. Its other charges were started only there, and on another site its levels may differ. Of the four sites that Se has, only three were calculated.", "The remaining notes are on the crystal's structure and ground state.", "The gap in r²SCAN+rVV10 is typically 20 to 30% too narrow, by our tests."], "caution": "Some of these results are doubtful; see the notes after them.", "values": {"host_band_gap_eV": 3.24, "stable_charges": [2, 1, 0, -1, -2], "transition_levels": [{"charges": "+2/+1", "above_valence_band_eV": 0.06, "below_conduction_band_eV": 3.18}, {"charges": "+1/0", "above_valence_band_eV": 0.95, "below_conduction_band_eV": 2.29}, {"charges": "0/-1", "above_valence_band_eV": 2.07, "below_conduction_band_eV": 1.17}, {"charges": "-1/-2", "above_valence_band_eV": 2.67, "below_conduction_band_eV": 0.58}], "formation_energy_with_fermi_level_at_valence_band_top_eV": {"+2": 1.2, "+1": 1.26, "0": 2.22, "-1": 4.29, "-2": 6.96}, "formation_energy_with_fermi_level_in_mid_gap_eV": 2.22, "growth_for_these_energies": {"favours_the_defect": "most", "chemical_potentials_from_elements_at_0_K_eV": {"Si": 0.0, "Se": -0.75}, "in_equilibrium_with": ["elemental Si"]}, "opposite_growth": {"chemical_potentials_from_elements_at_0_K_eV": {"Si": -1.5, "Se": 0.0}, "in_equilibrium_with": ["elemental Se"], "adds_to_formation_energy_eV": 2.25}, "unpaired_electrons": {"+2": 0, "+1": 1, "0": 0, "-1": 1, "-2": 0}, "capture_of_a_carrier": {"charge_before": -1, "captures": "hole", "zero_phonon_line_eV": 2.07, "relaxation_energy_eV": 0.59, "mean_phonon_energy_meV": 25, "huang_rhys_factor": null, "classical_barrier_to_nonradiative_capture_eV": 0.92, "emission_peak_if_radiative_eV": 1.48, "emission_width_at_300_K_eV": 0.43}}, "structure": {"cell": {"a": 6.302, "b": 16.984, "c": 6.173, "beta": 100.23}, "sites": [["Si", "4e", 0.1231, 0.0644, 0.1221], ["Si", "4e", 0.3649, 0.1951, 0.3578], ["Se", "4e", 0.0084, 0.0488, 0.7524], ["Se", "4e", -0.0024, 0.6809, 0.2584], ["Se", "4e", 0.4929, 0.1918, 0.7288], ["Se", "4e", 0.4856, 0.0778, 0.2434]], "relaxed_in": "r²SCAN+rVV10", "starting_structure": "a calculated one from the Materials Cloud three-dimensional crystals database, as copied in the data set Massive Atomic Diversity"}, "ground_state": {"method": "r²SCAN+rVV10", "program": "our DFT code", "energy_above_hull_meV_per_atom": 0, "magnetic_order": "none"}, "notes_on_the_results": {"notes": ["Aligned by the mean electrostatic potential, HSE06's valence-band top lies 0.34 eV below r²SCAN+rVV10's, and its conduction-band bottom 0.26 eV above r²SCAN+rVV10's, whose gap is 2.64 eV with the supercell's settings. Unless it is said below, a deep level stays put while those edges move, so its depth changes by that edge's shift.", "At a charge of −2, it has 2 Si at 2.35 Å and 1 Se at 2.44 Å, where Se had 2 Si at 2.29 Å, and lies 0.3 Å off the site, and one Se atom has moved 1.3 Å towards the defect's site. At a charge of −1, with one unpaired electron and 61% of the atoms' spin on one Si, it has 2 Si at 2.32 Å, where Se had 2 Si at 2.29 Å, and lies 0.3 Å off the site. At a charge of 0, it has 2 Si at 2.35 to 2.42 Å and 1 Se at 2.63 Å, where Se had 2 Si at 2.29 Å, and lies 0.5 Å off the site, and one Se atom has moved 1.1 Å towards the defect's site. At a charge of +1, with one unpaired electron and 53% of the atoms' spin on one Si, it has 2 Si at 2.35 to 2.42 Å and 1 Se at 2.49 Å, where Se had 2 Si at 2.29 Å, and lies 0.3 Å off the site, and one Se atom has moved 1.2 Å towards the defect's site. At a charge of +2, it has 4 Se at 2.50 to 3.04 Å, where Se had 2 Si at 2.29 Å (of which 2 Si are now 3.35 to 4.01 Å away), and lies 2.2 Å off the site.", "At a charge of −1 the defect can capture a hole from the valence-band top, which frees 2.07 eV. The atoms then move, by 15.2 amu^½ Å in mass-weighted distance, and give 0.59 eV to phonons, so the emission peaks at 1.48 eV. Of that relaxation, 0.04 eV is the correction for the cell's size, mostly for the ions' polarisation beyond it. The motion and its forces are only those within the cell. By the forces that set off that motion, the phonons' mean energy is 25 meV, and so the Huang–Rhys factor is 24. That makes the band 0.29 eV wide at half its height in the cold, and 0.43 eV at 300 K. The two states' parabolas cross 0.92 eV up, which is the classical barrier to capture without light. Any error in HSE06's gap passes into these energies. Stiff modes rule the phonons' mean energy, and far softer ones the atoms' motion, so that Huang–Rhys factor can't be trusted. In our tests in GaN, this method's emission peaks were 0.15 to 0.9 eV too low.", "That near the valence-band top, and at so high a charge, (+2/+1) may not lie in the gap at all, given the error of the correction for the cell's size.", "The level (+2/+1) lies inside r²SCAN's own valence band, and would leave the gap if it moved with that edge to HSE06's. At a charge of +2 it has moved so far that it is really an interstitial beside a vacancy. Only the nearest neighbours are listed, so longer bonds may be left out. HSE06 often makes so wide a gap too narrow, by a few tenths of an eV or, in the widest, by over 2 eV, so levels may lie further from one edge or both than is given, and one just inside the true gap may be missed. The edges' error also passes into the formation energies of charged states, and of those with a shallow or localised carrier."]}, "run_times": {"this_property": ["Our DFT code, r²SCAN single point, 2 runs (24 atoms): 21 s (16 k-points) and 58 s (64 k-points) on 4 vCPUs (Intel Xeon 6975P-C).", "Our DFT code, r²SCAN single point with band energies, 4 runs (24 atoms): from 17 s (30 k-points, bands at 4 k-points) to 80 s (16 k-points, bands at 30 k-points) on 4 vCPUs, summing to 3.1 min.", "Our DFT code, HSE06 single point with band energies (24 atoms, 16 k-points, bands at 2 k-points): 3.0 min on 32 vCPUs (AMD EPYC).", "Our DFT code, r²SCAN DFPT Γ-point phonons, permittivity and Born charges with their ground state (24 atoms, 30 k-points, further k-points of its own for the field's response): 8 s on one H100 GPU.", "pydefect, finite-size charge corrections, 20 runs: 1 to 6 s each on 4 vCPUs (AMD EPYC), summing to 54 s.", "Its runs, timed or not, include those on the perfect crystal, and any on an element, but not those behind its hull of competing phases."]}}